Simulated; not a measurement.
{"formula": "BaC2", "space_group": "C2/c", "property": "large polarons", "method": {"name": "r²SCAN, by Fröhlich's model and Feynman's solution of it, from the band masses, the Born charges and the vibrations at Γ", "program": "dft", "known_error": "In our tests on six simple semiconductors and halides, the electrons' coupling lay within 20% of the value that follows from measurements in five (listed by Devreese, arXiv:cond-mat/0004497) and was half of it in CuCl (whose measured phonon we took from memory), and holes, edges of d or f bands and compounds of Pb, Bi or Po weren't tested."}, "notes": ["Masses are in electron masses, at the polar phonons' energy from each band edge, and α is the Fröhlich coupling. The model leaves out short-range forces, which can trap a carrier whatever its α.", "Here k is in the reciprocal vectors of the cell that is given.", "The remaining notes are on the crystal's structure and ground state.", "The gap in r²SCAN is typically 20 to 30% too narrow, by our tests."], "structure": {"cell": {"a": 7.572, "b": 4.78, "c": 8.185, "beta": 108.81}, "sites": [["Ba", "4e", 0, 0.1864, 0.25], ["C", "8f", 0.2323, 0.3495, 0.9472]], "relaxed_in": "r²SCAN", "starting_structure": "a calculated one from the Materials Project"}, "values": {"electron_frohlich_coupling": 2.85, "electron_polaron_binding_meV": 113, "electron_polaron_mass_m_e": 1.1, "hole_frohlich_coupling": 7.89, "hole_polaron_binding_meV": null, "hole_polaron_mass_m_e": null, "mean_longitudinal_polar_phonon_meV": 38}, "ground_state": {"method": "r²SCAN", "program": "dft", "energy_above_hull_meV_per_atom": 44, "magnetic_order": "none"}, "notes_on_the_results": {"notes": ["ε∞ is 3.37 and ε₀ is 9.92, and 1/ε∞ − 1/ε₀, as a mean over directions, is 0.196. The longitudinal polar modes that screen most lie at about 39 meV.", "Electrons, at the zone-boundary point k = (1, 0, 0): the conductivity mass is 0.54, and α uses ⟨√m⟩² = 0.59. Summed over the polar modes, α is 2.85, and with a mean phonon of 38 meV the length √(ħ/2mω) is 13.0 Å. The polaron is bound by 113 meV, and its mass is 1.1. With the band's anisotropy, the coupling is taken to add to the polaron's mass as α = 3.15 would in a round band. By direction and band, the masses run from about 0.39 to 1.5 or more, so one mass stands for them only roughly.", "Holes, at the zone-boundary point k = (0.5, 0.5, −0.5): the conductivity mass is 4.3, and α uses ⟨√m⟩² = 4.5. Summed over the polar modes, α is 7.89, and with a mean phonon of 38 meV the length √(ħ/2mω) is 4.7 Å. The polaron is bound by 364 meV, and its mass is 160. The polaron's binding and mass count as no value, since so strongly coupled a carrier may well trap itself and hop, which a large polaron's model doesn't describe. Another valley at a point near k = (0.99, 0.15, 0), 0.08 eV further from the gap, is left out."]}, "run_times": {"this_property": ["r²SCAN DFPT Γ-point phonons, permittivity and Born charges with their ground state (6 atoms, 108 k-points, further k-points of its own for the field's response): 16 s on 16 vCPUs (AMD EPYC).", "r²SCAN single point with band energies, 5 runs (6 atoms, 75 k-points): from 7 s (bands at 27 k-points) to 11 s (bands at 189 k-points) on 4 vCPUs (AMD EPYC), summing to 44 s.", "Together these used 7.2 vCPU-minutes."]}}